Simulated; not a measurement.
{"formula": "LaAt3", "space_group": "Cmcm", "property": "refractive index and optical absorption", "method": {"name": "r²SCAN with spin–orbit coupling, by independent particles, with the shift that would give HSE06's gap without the coupling, and without excitons, local fields or phonons", "program": "dft", "known_error": "In our tests it missed 15 measured gaps of compounds of Tl, Pb or Bi by 0.4 eV on average, mostly too low, and eight refractive indices were 4% too high."}, "notes": ["Each transition is smeared by 0.1 eV, which limits how well an onset is placed.", "Local fields would lower the index and the absorption most for light polarised perpendicular to its layers. In our tests on four layered semiconductors, that index less the one within the layers was 0.2 to 0.6 too high, so a large birefringence may be half the real one, and a small one many times too small or of the wrong sign. r²SCAN misplaces the f levels of La, so the transitions from or to them are unreliable.", "The remaining notes are on the crystal's structure and ground state.", "Nearly all the compounds of At from which the hull is built are copies of like elements' compounds, so a missing competing phase is likelier than usual.", "Spin–orbit coupling, left out unless a result names it, is strong in At. In our r²SCAN tests it raised four astatides' formation energies by 0.2 eV per At atom, lowered KAtF₄'s by as much, and narrowed the astatides' gaps by up to 0.9 eV.", "The gap in r²SCAN+rVV10 is typically 20 to 30% too narrow, by our tests.", "With spin–orbit coupling a gap in r²SCAN+rVV10 is usually too narrow, so it needn't be nearer the real one than the gap without."], "caution": "Some of these results are doubtful; see the notes after them.", "values": {"refractive_index_at_long_wavelengths": 2.54, "electronic_permittivity": 6.46, "refractive_index_at_589_nm": 2.95, "refractive_index_at_589_nm_by_polarisation": {"along a": 3.07, "along b": 2.73, "along c": 3.05}, "birefringence_at_long_wavelengths": 0.167, "birefringence_at_589_nm": 0.342, "abbe_number": null, "onset_of_direct_absorption_at_1_per_μm_eV": 2.02, "onset_above_band_gap_eV": 0.59, "onset_of_direct_absorption_at_10_per_μm_eV": 2.62, "direct_absorption_at_589_nm_per_μm": 1.9, "efficiency_of_an_ideal_solar_cell_0.5_μm_thick_by_direct_absorption_percent": 15.9}, "structure": {"cell": {"a": 4.491, "b": 14.499, "c": 10.371}, "sites": [["La", "4c", 0, 0.2427, 0.25], ["At", "4c", 0, 0.5772, 0.25], ["At", "8f", 0, 0.1428, 0.5644]], "relaxed_in": "r²SCAN+rVV10", "starting_structure": "a guess, made by putting other elements into another crystal's structure, with its cell estimated from like compounds, by learned potentials and a fit to DFT's volumes"}, "ground_state": {"method": "r²SCAN+rVV10", "program": "dft", "energy_above_hull_meV_per_atom": 0, "magnetic_order": "none"}, "notes_on_the_results": {"notes": ["Every transition is moved up by 0.37 eV, which without the coupling would make the least direct gap 2.37 eV, as in HSE06. The coupling narrows r²SCAN's least direct gap by 0.64 eV, to 1.37 eV, which the shift makes 1.73 eV. It narrows r²SCAN's band gap by 0.73 eV, and the same change turns the 2.16 eV in HSE06 into 1.44 eV.", "The absorption at 589 nm is rough: near that height above the edge, a sum on this k-mesh without the coupling is up to 50% off the converged absorption. The absorption that is given below without the coupling is the converged one.", "Some polarisation reaches 1 per μm at 1.95 eV, and at 2.14 eV all of them do, a spread of 0.19 eV. By axis, it is first reached at 1.95 eV along a, 2.14 eV along b and 2.04 eV along c.", "Up to 9 eV, the mean ε₂, smoothed by 0.1 eV, has a peak of 9.0 at 4.1 eV.", "Light of 589 nm lies above the direct gap, so the index there is the real part of a complex one, which we haven't tested and which can change fast with the wavelength. The mean index rises by 0.1887 from 656 to 486 nm, for an Abbe number of 10.3, which doesn't count, since the crystal absorbs at or near those wavelengths.", "Sunlight (AM1.5G) offers 31.4 mA/cm² above the band gap of 1.44 eV, of which a film 500 nm thick on a mirror, with no reflection at its front, absorbs 15.4 by direct transitions. With only the radiative loss of a perfect absorber with that gap, a film's efficiency would be 15.9%.", "Without the coupling, by the same functional and shift, absorption would reach 1 per μm at 2.69 eV, which is 0.53 eV above its band gap of 2.16 eV; the spread between polarisations would be 0.19 eV; the index at 589 nm would be 2.66; a film's efficiency would be 7.7%.", "HSE06's own gap with the coupling is 1.33 eV, where this spectrum takes 1.44."]}, "run_times": {"this_property": ["r²SCAN single point, 2 runs (8 atoms): 28 s (45 k-points) and 52 s (120 k-points) on 4 vCPUs (Intel Xeon).", "r²SCAN single point with band energies, 3 runs (8 atoms, 45 k-points): from 34 s (bands at 14 k-points) to 63 s (bands at 62 k-points) on 4 vCPUs (Intel Xeon), summing to 2.2 min.", "HSE06 single point with band energies (8 atoms, 45 k-points, bands at 6 k-points): 48 s on 16 vCPUs (Intel Xeon).", "r²SCAN+SOC single point with band energies (8 atoms, 45 k-points, with a search for the band edges over many further k-points): 5.1 min on 16 vCPUs (Intel Xeon).", "r²SCAN+SOC single point with independent-particle optics (8 atoms, 81 k-points, 2,187-point k-mesh for the optics, 162 empty bands): 66 min on 32 vCPUs (Intel Xeon).", "r²SCAN single point with independent-particle optics (8 atoms, 81 k-points, 2,187-point k-mesh for the optics, 81 empty bands): 6.0 min on 16 vCPUs (Intel Xeon).", "r²SCAN single point with independent-particle optics (8 atoms, 81 k-points, 81 empty bands, k·p interpolation between the k-points): 21 min on 4 vCPUs (Intel Xeon).", "Together these used 40 vCPU-hours."]}}